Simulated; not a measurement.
{"material": "amorphous La₀.₆Zr₀.₄O₁.₇ on AlGaAs₂", "family": "amorphous insulators on silicon, germanium and other cubic channels", "design": {"channel": "AlGaAs2", "host": "La", "guest": "Zr", "share": 0.4, "nitrogen": 0}, "what": "one cell of amorphous La₀.₆Zr₀.₄O₁.₇", "formula": "La22Zr15O63", "method": "Quenched from the melt with the learned potential PET-MAD, which also gave the vibrations, and relaxed with its cell in r²SCAN (our DFT code). The gap with vibrations is from one snapshot, so its difference from the gap at rest is noisy. A gap is at Γ. It passes over one filled level for every 20 anions, and up to as many empty ones that are spread over fewer than ten atoms. The optical permittivity is from r²SCAN in VASP.", "check_against_measurements": {"summary": "This method failed its check, against internal photoemission from one group on 12 channels and photoemission from seven groups on silicon. Between channels, a change in the insulator's conduction edge over the channel's valence edge was 0.68 eV off (root mean square), where 0.5 was allowed and predicting no change gives 0.70. A change of insulator was 0.69 eV off for electrons, against 0.64, and 0.87 for holes, against 0.92. Without silica, both were about twice as far off as predicting no change. Against internal photoemission, the conduction edges of insulators other than silica lay 0.5 eV too low on silicon, on average, and 0.5 eV too high on germanium. Barriers for holes were 0.7 eV too high on average, and Al₂O₃'s and HfO₂'s on silicon 0.9 to 2.3 eV too high. Nine of the alloy channels weren't compared, SiGe among them. The channel's gap, which the barrier for electrons subtracts, is unchecked, as are the density, the permittivity and the bonds.", "properties": {}}, "caveats": ["By our own rule, a cell is partly crystallised if its cations' strongest Bragg peak is over half a perfect crystal's. Glassy ones have 0.15 to 0.4 of it, and some lie between.", "The hybrid's gaps of these glasses can miss those of real films by about 2 eV either way. Silica's is 9.9 eV against a measured 8.9 (Afanas'ev and Stesmans, 2000)."], "quench_ps": 13.8, "partly_crystallised": false, "density_g_cm3": 5.783, "optical_permittivity_zz": 4.33, "gap_ev": {"r2scan": 4.089, "hse06": 5.101, "dielectric_dependent_pbe0": 5.681, "dielectric_dependent_pbe0_with_vibrations": 5.425}, "cations": {"La": {"anions_around": 6.818, "median_bond_angstrom": 2.498}, "Zr": {"anions_around": 6.067, "median_bond_angstrom": 2.113}}, "largest_force_left_ev_angstrom": 0.058, "structure_from_learned_potential": {"lattice_angstrom": [[11.581, 0.0, 0.0], [0.0, 11.581, 0.0], [0.0, 0.0, 11.581]], "sites_fractional": [["O", 0.6002, 0.3579, 0.1556], ["La", 0.1985, 0.7325, 0.8597], ["La", 0.3481, 0.7791, 0.1985], ["O", 0.1713, 0.11, 0.72], ["La", 0.074, 0.9724, 0.0556], ["O", 0.1611, 0.3732, 0.6608], ["O", 0.7109, 0.8759, 0.9842], ["La", 0.3762, 0.0242, 0.399], ["O", 0.0059, 0.0766, 0.8742], ["Zr", 0.3306, 0.711, 0.4955], ["La", 0.3548, 0.448, 0.1857], ["O", 0.996, 0.1053, 0.2515], ["O", 0.464, 0.6593, 0.4017], ["O", 0.1282, 0.3725, 0.2244], ["O", 0.479, 0.8538, 0.818], ["La", 0.0734, 0.6541, 0.1205], ["O", 0.4432, 0.62, 0.1174], ["O", 0.7247, 0.1644, 0.2049], ["La", 0.3401, 0.9901, 0.7235], ["O", 0.978, 0.5196, 0.5665], ["O", 0.6526, 0.7866, 0.5574], ["La", 0.634, 0.0195, 0.8642], ["O", 0.0299, 0.8397, 0.8958], ["O", 0.5126, 0.1113, 0.2846], ["O", 0.7481, 0.8901, 0.3589], ["O", 0.1997, 0.7917, 0.06], ["O", 0.8053, 0.1449, 0.4356], ["O", 0.1884, 0.1295, 0.4022], ["O", 0.5914, 0.2734, 0.4948], ["Zr", 0.7011, 0.2561, 0.0442], ["Zr", 0.8797, 0.2141, 0.8185], ["Zr", 0.5488, 0.1848, 0.6393], ["O", 0.0636, 0.5537, 0.9417], ["O", 0.9808, 0.3116, 0.414], ["O", 0.5771, 0.1236, 0.0296], ["O", 0.6796, 0.7404, 0.2088], ["Zr", 0.0246, 0.48, 0.7465], ["O", 0.7832, 0.129, 0.9372], ["La", 0.8, 0.3263, 0.5474], ["O", 0.7374, 0.3644, 0.3513], ["O", 0.8757, 0.867, 0.7104], ["O", 0.4012, 0.1089, 0.5708], ["O", 0.7453, 0.5983, 0.0058], ["Zr", 0.589, 0.2671, 0.3088], ["La", 0.0758, 0.497, 0.3933], ["O", 0.9292, 0.5909, 0.2493], ["Zr", 0.027, 0.9602, 0.7345], ["La", 0.532, 0.4773, 0.5093], ["La", 0.087, 0.1977, 0.561], ["O", 0.2275, 0.0123, 0.2014], ["Zr", 0.8718, 0.2222, 0.2948], ["Zr", 0.1645, 0.179, 0.883], ["O", 0.9115, 0.1281, 0.6698], ["La", 0.7946, 0.9806, 0.5472], ["O", 0.1759, 0.8661, 0.7169], ["O", 0.4675, 0.1545, 0.7997], ["Zr", 0.1652, 0.1972, 0.2365], ["Zr", 0.4367, 0.3304, 0.8509], ["O", 0.5835, 0.36, 0.9283], ["O", 0.2596, 0.5495, 0.503], ["O", 0.6533, 0.6857, 0.7943], ["O", 0.8224, 0.3462, 0.9398], ["Zr", 0.6113, 0.7647, 0.3828], ["La", 0.8478, 0.7525, 0.8943], ["O", 0.1634, 0.5967, 0.722], ["O", 0.3092, 0.2619, 0.9451], ["La", 0.5745, 0.7232, 0.0017], ["O", 0.9454, 0.7747, 0.437], ["La", 0.721, 0.4754, 0.8205], ["La", 0.6415, 0.9727, 0.1833], ["O", 0.2507, 0.8259, 0.3922], ["La", 0.3811, 0.0908, 0.0695], ["La", 0.7329, 0.5134, 0.2024], ["La", 0.8359, 0.6626, 0.5841], ["O", 0.6986, 0.244, 0.7236], ["O", 0.4992, 0.88, 0.3208], ["O", 0.6238, 0.026, 0.6513], ["O", 0.3478, 0.4822, 0.8416], ["La", 0.0768, 0.9353, 0.3697], ["O", 0.6999, 0.5001, 0.6099], ["O", 0.7386, 0.6345, 0.3933], ["Zr", 0.5362, 0.7572, 0.6868], ["O", 0.0314, 0.9891, 0.5503], ["O", 0.8529, 0.3399, 0.1573], ["O", 0.3256, 0.2404, 0.1963], ["O", 0.2159, 0.6004, 0.2424], ["La", 0.0087, 0.3764, 0.0443], ["O", 0.8894, 0.3695, 0.7206], ["O", 0.2422, 0.0242, 0.9306], ["O", 0.428, 0.6229, 0.6425], ["O", 0.8926, 0.5972, 0.7722], ["Zr", 0.8545, 0.7532, 0.2945], ["O", 0.4416, 0.3608, 0.6701], ["O", 0.4691, 0.3982, 0.3379], ["Zr", 0.2908, 0.4859, 0.6761], ["O", 0.4742, 0.8955, 0.0841], ["O", 0.4055, 0.8447, 0.5817], ["O", 0.9753, 0.8316, 0.1911], ["O", 0.1084, 0.1877, 0.0594], ["O", 0.044, 0.3103, 0.8563]]}, "structure_after_r2scan": {"lattice_angstrom": [[11.572, 0.228, -0.42], [0.228, 11.29, 0.151], [-0.42, 0.151, 11.96]], "sites_fractional": [["O", 0.5937, 0.3456, 0.1575], ["La", 0.1719, 0.7282, 0.8791], ["La", 0.3739, 0.7736, 0.19], ["O", 0.1629, 0.1279, 0.7336], ["La", 0.0745, 0.9814, 0.0529], ["O", 0.1716, 0.3816, 0.6479], ["O", 0.7133, 0.8591, 0.9747], ["La", 0.3826, 0.0249, 0.397], ["O", 0.0031, 0.0978, 0.8694], ["Zr", 0.3329, 0.7169, 0.4789], ["La", 0.3936, 0.439, 0.1667], ["O", 0.9978, 0.1083, 0.2477], ["O", 0.4724, 0.6615, 0.4026], ["O", 0.0868, 0.3722, 0.2339], ["O", 0.4736, 0.8493, 0.812], ["La", 0.0973, 0.6635, 0.1653], ["O", 0.4977, 0.6129, 0.1242], ["O", 0.7327, 0.1558, 0.2046], ["La", 0.3252, 0.9895, 0.7285], ["O", 0.9539, 0.4914, 0.5653], ["O", 0.6488, 0.7884, 0.5525], ["La", 0.6174, 0.0187, 0.8733], ["O", 0.0128, 0.8609, 0.8888], ["O", 0.5185, 0.1086, 0.2845], ["O", 0.7686, 0.8761, 0.3822], ["O", 0.2011, 0.7949, 0.0647], ["O", 0.7903, 0.1452, 0.4187], ["O", 0.1972, 0.1216, 0.3853], ["O", 0.5942, 0.2525, 0.502], ["Zr", 0.7022, 0.2529, 0.0475], ["Zr", 0.8505, 0.1938, 0.8204], ["Zr", 0.5244, 0.185, 0.6408], ["O", 0.0366, 0.6124, 0.9902], ["O", 0.983, 0.2953, 0.432], ["O", 0.5735, 0.124, 0.0317], ["O", 0.6951, 0.7487, 0.2145], ["Zr", 0.0263, 0.4617, 0.7306], ["O", 0.7773, 0.1137, 0.9517], ["La", 0.8116, 0.3157, 0.5481], ["O", 0.749, 0.3664, 0.3499], ["O", 0.8875, 0.8579, 0.6756], ["O", 0.3671, 0.1256, 0.5701], ["O", 0.7456, 0.5851, 0.9976], ["Zr", 0.6098, 0.2533, 0.3176], ["La", 0.0502, 0.4979, 0.4075], ["O", 0.9199, 0.5842, 0.2369], ["Zr", 0.0171, 0.9697, 0.7287], ["La", 0.5303, 0.4715, 0.5086], ["La", 0.1432, 0.1977, 0.5519], ["O", 0.2314, 0.0208, 0.1891], ["Zr", 0.8773, 0.2299, 0.2953], ["Zr", 0.1591, 0.1993, 0.8901], ["O", 0.8804, 0.1029, 0.6739], ["La", 0.7626, 0.9904, 0.5518], ["O", 0.1707, 0.87, 0.7364], ["O", 0.4525, 0.1545, 0.7977], ["Zr", 0.1595, 0.2046, 0.2259], ["Zr", 0.4359, 0.3318, 0.8514], ["O", 0.5859, 0.3621, 0.9278], ["O", 0.2418, 0.5712, 0.5048], ["O", 0.6554, 0.6857, 0.7799], ["O", 0.8226, 0.3324, 0.9349], ["Zr", 0.6237, 0.7586, 0.384], ["La", 0.8574, 0.7327, 0.9037], ["O", 0.1509, 0.5928, 0.7332], ["O", 0.3175, 0.2725, 0.9502], ["La", 0.573, 0.7197, 0.9782], ["O", 0.9778, 0.7122, 0.4322], ["La", 0.7178, 0.4706, 0.8102], ["La", 0.6478, 0.9663, 0.1805], ["O", 0.2525, 0.8315, 0.3658], ["La", 0.379, 0.0972, 0.0774], ["La", 0.7126, 0.5187, 0.1986], ["La", 0.8384, 0.6663, 0.5858], ["O", 0.6815, 0.222, 0.7379], ["O", 0.5089, 0.8797, 0.3114], ["O", 0.5872, 0.0092, 0.6566], ["O", 0.3603, 0.4978, 0.8354], ["La", 0.0723, 0.9454, 0.374], ["O", 0.7003, 0.4878, 0.6089], ["O", 0.7438, 0.6233, 0.3963], ["Zr", 0.5336, 0.7723, 0.6764], ["O", 0.0555, 0.0061, 0.5528], ["O", 0.8375, 0.3395, 0.1511], ["O", 0.3172, 0.2507, 0.1985], ["O", 0.2742, 0.5921, 0.225], ["La", 0.9844, 0.4057, 0.0441], ["O", 0.8944, 0.3421, 0.7301], ["O", 0.2393, 0.0379, 0.9413], ["O", 0.4295, 0.6312, 0.6324], ["O", 0.8982, 0.5831, 0.7715], ["Zr", 0.8647, 0.7434, 0.2986], ["O", 0.44, 0.3644, 0.67], ["O", 0.4912, 0.3929, 0.3373], ["Zr", 0.2898, 0.5081, 0.6748], ["O", 0.4839, 0.8916, 0.0717], ["O", 0.3907, 0.8581, 0.5681], ["O", 0.9763, 0.8385, 0.2098], ["O", 0.0999, 0.2045, 0.0552], ["O", 0.0795, 0.3666, 0.8742]]}, "run_times": ["r²SCAN and HSE06 on the channel's crystal in our DFT code (8 atoms): 41 s on 16 vCPUs (AMD EPYC).", "melt, quench and vibrations of the glass with PET-MAD, 6 runs (100 atoms): 2,197 to 2,716 s each on 4 vCPUs (AMD EPYC).", "r²SCAN relaxation of the glass in our DFT code, 6 runs (100 atoms): 167 to 1,066 s each on 16 vCPUs (AMD EPYC, Intel Xeon).", "levels of the glass in our DFT code, once with HSE06 and twice with dielectric-dependent PBE0, 6 runs (100 atoms): 274 to 711 s each on 16 vCPUs (AMD EPYC, Intel Xeon).", "melt and quench of the insulator on the channel with PET-MAD, 10 runs (216 atoms): 861 to 2,227 s each on 16 vCPUs (AMD EPYC, Intel Xeon).", "r²SCAN relaxation of the stack in our DFT code, 10 runs (216 atoms): 243 to 708 s each on 16 vCPUs (Intel Xeon)."]}